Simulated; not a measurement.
{"formula": "AlSe", "space_group": "C2/m", "property": "relaxed structure and formation energy", "method": {"name": "r²SCAN+rVV10", "program": "dft", "known_error": "On layered crystals in our tests, it missed measured formation enthalpies by 0.08 eV per atom and volumes by 1.9% on average. Its competing phases and elements may have used any of our builds. Put on one zero, their energies agreed within 0.13 meV per atom in nine of ten, but about one magnetic run in fifty ended in another state."}, "notes": ["The hull is built from a list of measured and predicted phases of these elements, in the same method. Most of those were relaxed by a learned potential and then loosely by DFT, which in a few left the potential's cell as it was.", "The formation energy is relative to fcc Al and trigonal Se.", "The gap in r²SCAN+rVV10 is typically 20 to 30% too narrow, by our tests."], "caution": "Some of these results are doubtful; see the notes after them.", "values": {"formation_energy_eV_per_atom": -0.759, "energy_above_hull_meV_per_atom": 71, "cohesive_energy_eV_per_atom": 3.98, "band_gap_eV": 1.51, "gap_is_direct": false, "least_direct_gap_eV": 2.5, "density_g_per_cm3": 3.36, "volume_Å3_per_atom": 26.18, "magnetic_order": "none", "dimensions_of_bonding": 2, "is_polar": false, "nearest_neighbours_Å": {"Al–Se": 2.45}, "neighbours": {"Al": "3 Se (2 at 2.45 and 1 at 2.48 Å) and 1 Al at 2.57 Å [AlSe₃, with angles of 98 and 100°]", "Se": "3 Al (2 at 2.45 and 1 at 2.48 Å)"}, "lowest_mixture_of_other_formulas": [{"formula": "Al2Se3", "space_group": "Pnma", "share_of_atoms": 0.833, "formation_energy_eV_per_atom": -0.996, "structure_is_by_analogy": true}, {"formula": "Al", "share_of_atoms": 0.167}], "energy_above_that_mixture_meV_per_atom": 71}, "structure": {"cell": {"a": 10.19, "b": 3.758, "c": 5.689, "beta": 105.99}, "sites": [["Al", "4i", 0.1154, 0, 0.4487], ["Se", "4i", 0.33, 0, 0.7854]], "relaxed_in": "r²SCAN+rVV10", "before_relaxation": {"source": "a calculated one from the Alexandria database", "space_group": "C2/m", "cell": {"a": 10.074, "b": 3.788, "c": 6.878, "beta": 103.58}, "sites": [["Al", "4i", 0.1174, 0, 0.4564], ["Se", "4i", 0.3244, 0, 0.7404]]}}, "notes_on_the_results": {"notes": ["DFT reaches this structure both by itself and after a learned potential has taken the relaxation's first steps. No distortion of lower symmetry was looked for, except any that an order of spins or orbitals brings, so the crystal may be unstable against one.", "The crystal's relaxation moved far from the starting structure.", "Through its 3 Se, Al shares edges with 2 Al, and corners with 2 Al (Al–Se–Al 100°).", "The strongest bonds, judged by their lengths, form layers, and the shortest contact between those is Se–Se at 3.65 Å.", "Another structure of this formula, one built by analogy with a form of GaSe, in space group R3m, lies 59 meV per atom below the crystal. That structure has a formation energy of −0.818 eV per atom and 25.0 Å³ per atom, and is listed with 4 atoms in its primitive cell. On its own mesh of k-points, that structure's gap is 1.5 eV in r²SCAN+rVV10.", "The Al₂Se₃ in the mixture lies 5 meV per atom below a measured form, which is in space group Cc (COD 2310488).", "No moments survive from a start with parallel spins.", "The band gap is indirect, from the zone-boundary point k = (1, 0, 0) to a point near k = (0.05, 0, 0.24). The least direct gap lies at the zone-boundary point k = (1, 0, 0). Here k is in the reciprocal axes of the conventional cell."]}, "run_times": {"relaxation_and_ground_state": ["The learned potential PET-MAD, first guess at the structure, which DFT may not use (4 atoms): 11 s on 4 vCPUs (AMD EPYC).", "r²SCAN+rVV10 single point, 2 runs (4 atoms, spin-polarised): 6 s (100 k-points) and 8 s (72 k-points) on 4 vCPUs (AMD EPYC).", "r²SCAN+rVV10 relaxation, 4 runs (4 atoms): from 6 s (100 k-points, 2 steps) to 13 s (100 k-points, 9 steps) on 4 vCPUs (AMD EPYC), summing to 35 s.", "r²SCAN+rVV10 relaxation (4 atoms, 392 k-points, 6 steps): 12 s on 16 vCPUs (AMD EPYC).", "r²SCAN+rVV10 single point with band energies, 2 runs (4 atoms, 100 k-points): 4 s (bands at 16 k-points) and 11 s (bands at 165 k-points) on 4 vCPUs (AMD EPYC).", "Together these used 8.2 vCPU-minutes."]}}